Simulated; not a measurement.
{"formula": "Sr2CaS3", "space_group": "Immm", "property": "relaxed structure and formation energy", "method": {"name": "r²SCAN+rVV10", "program": "dft"}, "notes": ["A learned potential took the relaxation's first steps, and DFT finished it. No distortion of lower symmetry was looked for, except any that an order of spins or orbitals brings, so the crystal may be unstable against one.", "The hull is built from a list of measured and predicted phases of these elements, in the same method. Most of those were relaxed by a learned potential and then loosely by DFT, which in a few left the potential's cell as it was.", "A label such as S1 counts that element's sites, in the structure's order.", "The formation energy is relative to fcc Sr (ferromagnetic in r²SCAN+rVV10, unlike the real metal; the moments lower that metal by about 8 meV per Sr atom), fcc Ca and orthorhombic S₈.", "The gap in r²SCAN+rVV10 is typically 20 to 30% too narrow, by our tests."], "structure": {"cell": {"a": 4.169, "b": 5.921, "c": 12.529}, "sites": [["Sr", "4i", 0, 0, 0.3328], ["Ca", "2a", 0, 0, 0], ["S", "2d", 0.5, 0, 0.5], ["S", "4j", 0.5, 0, 0.1589]], "relaxed_in": "r²SCAN+rVV10", "before_relaxation": {"source": "a calculated one from the Alexandria database", "space_group": "Immm", "cell": {"a": 4.202, "b": 5.967, "c": 12.623}, "sites": [["Sr", "4i", 0, 0, 0.3331], ["Ca", "2a", 0, 0, 0], ["S", "2d", 0.5, 0, 0.5], ["S", "4j", 0.5, 0, 0.159]]}}, "values": {"formation_energy_eV_per_atom": -2.471, "energy_above_hull_meV_per_atom": 17, "cohesive_energy_eV_per_atom": 5.03, "band_gap_eV": 2.8, "gap_is_direct": false, "least_direct_gap_eV": 3.27, "density_g_per_cm3": 3.34, "volume_Å3_per_atom": 25.78, "magnetic_order": "none", "dimensions_of_bonding": 3, "is_polar": false, "nearest_neighbours_Å": {"Ca–S": 2.88, "Sr–S": 2.96}, "neighbours": {"Sr": "6 S (4 at 2.96 and 2 at 3.02 Å) [SrS₆ octahedron]", "Ca": "6 S (4 at 2.88 and 2 at 2.96 Å) [CaS₆ octahedron]", "S1": "4 Sr at 2.96 Å and 2 Ca at 2.96 Å", "S2": "2 Ca at 2.88 Å and 4 Sr (2 at 2.96 and 2 at 3.02 Å)"}, "lowest_mixture_of_other_formulas": [{"formula": "SrS", "space_group": "Fm-3m", "share_of_atoms": 0.667, "formation_energy_eV_per_atom": -2.489, "structure_is_from": "the Materials Project"}, {"formula": "CaS", "space_group": "Fm-3m", "share_of_atoms": 0.333, "formation_energy_eV_per_atom": -2.485, "structure_is_from": "the Materials Project"}], "energy_above_that_mixture_meV_per_atom": 17}, "notes_on_the_results": {"notes": ["Through its 6 S, Sr shares edges with 7 Sr and 5 Ca, and corners with 4 Sr (Sr–S–Sr 176 to 180°) and 2 Ca. Through its 6 S, Ca shares edges with 10 Sr and 2 Ca, and corners with 4 Sr and 2 Ca (Ca–S–Ca 180°).", "Another structure of this formula, one from OQMD in space group P-3m1, lies 5 meV per atom below the crystal. That structure has a formation energy of −2.476 eV per atom and 25.7 Å³ per atom, and is listed with 6 atoms in its primitive cell. On its own mesh of k-points, that structure's gap is 2.8 eV in r²SCAN+rVV10.", "No moments survive from a start with parallel spins.", "The band gap is indirect, from Γ to the zone-boundary point k = (0, 0, 1). The least direct gap lies at a point near k = (0, 0, 0.89). Here k is in the reciprocal axes of the conventional cell."], "on_the_method": {"known_error": "On compounds with a large volume per atom in our tests, it missed measured formation enthalpies by 0.06 eV per atom and volumes by 1.7% on average. Its competing phases and elements may have used any of our builds. Put on one zero, their energies agreed within 0.13 meV per atom in nine of ten, but about one magnetic run in fifty ended in another state."}}, "run_times": {"relaxation_and_ground_state": ["The learned potential PET-MAD, first guess at the structure, which DFT may not use (6 atoms): 17 s on 4 vCPUs (AMD EPYC).", "r²SCAN+rVV10 single point, 2 runs (6 atoms): 6 s (64 k-points, spin-polarised) and 9 s (243 k-points) on 4 vCPUs (AMD EPYC).", "r²SCAN+rVV10 relaxation (6 atoms, 64 k-points, 5 steps): 9 s on 4 vCPUs (AMD EPYC).", "r²SCAN+rVV10 single point with band energies, 4 runs (6 atoms, 64 k-points): from 5 s (bands at 8 k-points) to 9 s (bands at 79 k-points) on 4 vCPUs (AMD EPYC), summing to 28 s.", "Together these used 4.6 vCPU-minutes."]}}